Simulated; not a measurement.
{"formula": "Pt3Ag2", "space_group": "I4/mmm", "property": "relaxed structure and formation energy", "method": {"name": "r²SCAN", "program": "dft", "known_error": "On alloys and other crystals with few anions or none in our tests, it missed measured formation enthalpies by 0.05 eV per atom and volumes by 1.5% on average. Its competing phases and elements may have used any of our builds. Put on one zero, their energies agreed within 0.13 meV per atom in nine of ten, but about one magnetic run in fifty ended in another state."}, "notes": ["A learned potential took the relaxation's first steps, and DFT finished it. No distortion of lower symmetry was looked for, except any that an order of spins or orbitals brings, so the crystal may be unstable against one.", "The values with spin–orbit coupling rest on a further run, with no atom moved and the spins started along c. All the others leave it out.", "The hull is built from a list of measured and predicted phases of these elements, in the same method. Most of those were relaxed by a learned potential and then loosely by DFT, which in a few left the potential's cell as it was.", "In our tests the cohesive energies of 22 transition metals missed by 0.4 eV per atom on average, and a compound carries its elements' errors in proportion.", "The states at the Fermi level are averaged over about 0.1 eV.", "A label such as Pt1 counts that element's sites, in the structure's order.", "The formation energy is relative to fcc Pt and fcc Ag."], "caution": "Some of these results are doubtful; see the notes after them.", "structure": {"cell": {"a": 2.783, "c": 20.616}, "sites": [["Pt", "2a", 0, 0, 0], ["Pt", "4e", 0, 0, 0.404], ["Ag", "4e", 0, 0, 0.1975]], "relaxed_in": "r²SCAN", "before_relaxation": {"source": "a calculated one from the Alexandria database", "space_group": "I4/mmm", "cell": {"a": 2.802, "c": 20.858}, "sites": [["Pt", "2a", 0, 0, 0], ["Pt", "4e", 0, 0, 0.4042], ["Ag", "4e", 0, 0, 0.1973]]}}, "values": {"formation_energy_eV_per_atom": -0.01, "energy_above_hull_meV_per_atom": 56, "cohesive_energy_eV_per_atom": 4.57, "band_gap_eV": 0.0, "states_at_fermi_level_per_eV_per_atom": 0.97, "unenhanced_sommerfeld_coefficient_mJ_per_K2_per_mol_of_atoms": 2.28, "density_g_per_cm3": 16.66, "volume_Å3_per_atom": 15.97, "magnetic_order": "antiferromagnetic", "kind_of_order_is_decided_in_this_method": false, "net_moment_μB_per_formula_unit": 0.0, "formation_energy_with_spin_orbit_eV_per_atom": -0.006, "band_gap_with_spin_orbit_eV": 0.0, "states_at_fermi_level_with_spin_orbit_per_eV_per_atom": 1.1, "dimensions_of_bonding": 3, "is_polar": false, "nearest_neighbours_Å": {"Ag–Ag": 2.78, "Pt–Pt": 2.78}, "neighbours": {"Pt1": "12 Pt (4 at 2.78 and 8 at 2.79 Å) [cuboctahedron]", "Pt2": "8 Pt (4 at 2.78 and 4 at 2.79 Å) and 4 Ag at 2.87 Å [cuboctahedron]", "Ag": "8 Ag (4 at 2.78 and 4 at 2.92 Å) and 4 Pt at 2.87 Å [cuboctahedron]"}, "lowest_mixture_of_other_formulas": [{"formula": "PtAg", "space_group": "R-3m", "share_of_atoms": 0.8, "formation_energy_eV_per_atom": -0.082, "structure_is_from": "the Materials Project"}, {"formula": "Pt", "share_of_atoms": 0.2}], "energy_above_that_mixture_meV_per_atom": 56}, "notes_on_the_results": {"notes": ["Another structure of this formula, one from Alexandria in space group R-3m, lies 34 meV per atom below the crystal. That structure has a formation energy of −0.044 eV per atom and 15.9 Å³ per atom, and is listed with 5 atoms in its primitive cell. On its own mesh of k-points, that structure's gap is zero in r²SCAN.", "The magnetic order is undecided, since the lowest states are too close to rank with confidence. DFT often gives a metal weak moments that the real one lacks, so this one's may not be real.", "The moments vanish in a run with spin–orbit coupling, so the magnetic order that is given may exist only without it."]}, "run_times": {"relaxation_and_ground_state": ["The learned potential PET-MAD, first guess at the structure, which DFT may not use (5 atoms): 11 s on 4 vCPUs (Intel Xeon).", "r²SCAN single point, 13 runs: from 6 s (5 atoms, 400 k-points, light settings) to 91 s (10 atoms, 200 k-points, spin-polarised, light settings) on 4 vCPUs (Intel Xeon), summing to 6.4 min.", "r²SCAN single point, 3 runs (10 atoms, spin-polarised): from 18 s (800 k-points) to 28 s (196 k-points, light settings) on 16 vCPUs, summing to 67 s.", "r²SCAN relaxation, 2 runs (5 atoms, 484 k-points, spin-polarised, 5 steps): 36 to 38 s each on 4 vCPUs (Intel Xeon).", "r²SCAN relaxation, 4 runs: from 7 s (5 atoms, 1,600 k-points, 5 steps) to 32 s (10 atoms, 800 k-points, spin-polarised, 4 steps) on 16 vCPUs (Intel Xeon), summing to 74 s.", "r²SCAN single point with band energies (10 atoms, 800 k-points, bands at 155 k-points, spin-polarised): 49 s on 16 vCPUs (AMD EPYC).", "r²SCAN single point with density of states (10 atoms, 162 k-points, 1,296-point k-mesh for the density of states, spin-polarised): 34 s on 16 vCPUs (Intel Xeon).", "r²SCAN+SOC single point with density of states, 2 runs (10 atoms, 162 k-points, 1,296-point k-mesh for the density of states): 50 to 67 s each on 16 vCPUs (Intel Xeon).", "r²SCAN+SOC single point with density of states (10 atoms, 162 k-points, 1,296-point k-mesh for the density of states): 9.0 min on 16 vCPUs (Intel Xeon).", "Together these used 4.4 vCPU-hours."]}}